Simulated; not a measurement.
{"formula": "Hg2SeBrCl", "space_group": "C2/m", "property": "effective masses", "method": {"name": "r²SCAN+rVV10 without spin–orbit coupling or phonons, as the bare bands' conductivity masses, averaged over each edge's carriers at 300 K", "program": "The DFT code and BoltzTraP2 26.3.1", "known_error": "In our tests against HSE06 with spin–orbit coupling, r²SCAN's mean masses were 8% off for the electrons of 12 semiconductors and 13% off for the holes of nine, which were mostly too light."}, "notes": ["A carrier's mass is the harmonic mean over directions.", "The distance to the next band is the least at one k-point, among the states within 0.1 eV of the edge.", "Spin–orbit coupling on its heavy atoms can change the masses markedly.", "Coordinates of k are in the reciprocal axes of the conventional cell.", "The remaining notes are on the crystal's structure and ground state.", "The gap in r²SCAN+rVV10 is typically 20 to 30% too narrow, by our tests."], "values": {"electron_mass_mₑ": 0.3, "electron_masses_by_direction_mₑ": {"along b": 0.2, "at 10° from the normal to the bc plane": 0.31, "at 10° from c": 0.51}, "electron_density_of_states_mass_mₑ": 0.31, "effective_density_of_conduction_states_at_300_K_per_cm3": 4.3e+18, "conduction_bottom_at": "Γ", "distance_to_the_next_conduction_band_eV": 0.63, "hole_mass_mₑ": 2.1, "hole_masses_by_direction_mₑ": {"along b": 1.1, "at 2° from a": 2.3, "at 2° from the normal to the ab plane": 13}, "hole_density_of_states_mass_mₑ": 3.1, "effective_density_of_valence_states_at_300_K_per_cm3": 1.3e+20, "valence_top_at": "zone-boundary point k = (1, 0, 0)", "distance_to_the_next_valence_band_eV": 0.09}, "structure": {"cell": {"a": 13.376, "b": 4.423, "c": 10.617, "beta": 110.63}, "sites": [["Hg", "4i", 0.0699, 0, 0.3651], ["Hg", "4i", 0.3492, 0, 0.153], ["Se", "4i", 0.454, 0, 0.769], ["Br", "4i", 0.1685, 0, 0.6292], ["Cl", "4i", 0.1599, 0, 0.0545]], "relaxed_in": "r²SCAN+rVV10", "starting_structure": "a calculated one from the Alexandria database"}, "ground_state": {"method": "r²SCAN+rVV10", "program": "dft", "energy_above_hull_meV_per_atom": 56, "magnetic_order": "none"}, "run_times": {"this_property": ["r²SCAN+rVV10 single point with band energies, 6 runs (10 atoms, 30 k-points): from 5 s (bands at 58 k-points) to 21 s (bands at 320 k-points) on 16 vCPUs, summing to 91 s.", "BoltzTraP2, band interpolation and Boltzmann transport (10 atoms, 5 bands, 545 irreducible k-points): 37 s on 4 vCPUs (AMD EPYC).", "Together these used 27 vCPU-minutes."]}}